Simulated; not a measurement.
{"formula": "Mo2AsP3", "space_group": "Cm", "property": "Bader charges", "method": {"name": "r²SCAN, with Bader's analysis of the density", "program": "our DFT code", "known_error": "In our tests on over 100 crystals, our DFT code's and VASP's mean charges of an element differed by 0.01 e in the median, and by about 0.3 e at most, in perchlorates, where our DFT code's match a calculation with all the electrons."}, "notes": ["Sites are numbered by element in the order of the structure's list, and are given only where an element's atoms differ by 0.05 e or more.", "A Bader charge is not an oxidation state: in a salt it's usually smaller, and in an alloy it also counts how the atoms share the space.", "Our own script averages the atoms' charges, and gives any maximum of the density on a bond between two like atoms of a non-metal or metalloid to those atoms.", "Electrons between the atoms, as in an electride, count as an atom's unless the density has a maximum there."], "values": {"mean_charges_e": {"Mo": 0.86, "As": -0.23, "P": -0.5}, "charges_of_unlike_sites_e": {"P1": -0.56, "P2": -0.52, "P3": -0.41}, "mean_basin_volumes_Å3": {"Mo": 13.5, "As": 17.5, "P": 15.8}}, "structure": {"cell": {"a": 11.361, "b": 3.182, "c": 5.079, "beta": 90.8}, "sites": [["Mo", "2a", 0, 0, 0], ["Mo", "2a", 0.1818, 0, 0.5093], ["As", "2a", 0.388, 0, 0.3082], ["P", "2a", 0.5253, 0, 0.6345], ["P", "2a", 0.6588, 0, 0.1267], ["P", "2a", 0.789, 0, 0.8123]], "relaxed_in": "r²SCAN", "starting_structure": "a calculated one from the Materials Project"}, "ground_state": {"method": "r²SCAN", "program": "our DFT code", "energy_above_hull_meV_per_atom": 31, "magnetic_order": "none"}, "run_times": {"this_property": ["Our DFT code, r²SCAN single point with Bader charges (6 atoms, 1,080 k-points): 40 s on 4 vCPUs (AMD EPYC)."]}}